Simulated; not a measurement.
{"material": "amorphous SiO₂/largely crystalline HfO₂ with an oxide layer of 75% P and 25% Po", "family": "dipole layers between amorphous silica and largely crystalline hafnia", "design": {"dopant": "P", "codopant": "Po", "share": 25}, "added_cations_1e14_per_cm2": {"P": 5.44, "Po": 1.81}, "method": "Learned potentials made this structure. NEP89 quenched the two films, and PET-MAD relaxed them, and then, with every mass set to 25 u, melted the middle of the stack at 5000 K, held it at 3200 K for 4.5 ps, cooled it to 1400 K in 9 ps and then to 100 K, and relaxed it. r²SCAN at 500 eV (PAW, Γ point, dipole correction) then relaxed it for up to 12 steps, towards 0.12 eV/Å. Atoms tagged 0 stayed where the potentials put them, and those tagged 2 moved as one body. The undoped stacks' and crystalline oxides' values were calculated beforehand in the DFT code, with the same PAW files. A threshold shift is the vacuum step of a blank, which is the same stack with a layer of HfO₂, less this stack's. In trials with P alone, no chain of bonds joined the silica to the hafnia in 3 of 16 cells. The shift of such a cell is that of two separate faces with the oxide between them, and not of a bonded gate stack.", "check_against_measurements": "This method missed its check: for six elements, differences between mean shifts were 0.32 V off, where 0.25 was allowed and predicting no change gives 0.44. That supports a large change's direction, and not its size. The other quantities are unchecked. No measured shift was compared for P. No measured shift was compared for Po.", "limits": "There is no silicon channel, gate metal or fixed charge, and the layer was put at the interface by hand. The potentials have no explicit long-range electrostatics. PET-MAD's energies favour large dipoles more than r²SCAN's do, so it probably exaggerates differences between layers. The slab's free faces can set its gap. The melt's height is fixed by an assumed volume for each oxide, which the added thickness mostly repeats.", "note": "This is one small glass. Its step scatters from glass to glass by 0.6 to 1.2 V, depending on the layer, so only the mean of many is a prediction. A state's shares are as the DFT code divides it among the atoms, and another division would give other shares.", "zero_of_the_shifts": "The blank only adds HfO₂ to HfO₂, which should shift nothing, yet its vacuum step lies 0.26 ± 0.05 V from that of the stack with no layer, for an unknown cause. So the zero of these shifts is unsure by about that much, and those from the blank were mostly more negative than the measured ones.", "threshold_shift_of_all_cells_V": {"mean": -1.216, "standard_error": 0.086, "cells": 121, "mean_from_the_stack_with_no_layer": -0.967}, "r2SCAN": {"vacuum_step_hafnia_less_silica_eV": 0.885, "slab_gap_eV": 2.224, "highest_filled_state_shares": {"O": 0.96, "Si": 0.0, "Hf": 0.04, "Po": 0.0, "P": 0.0}, "lowest_empty_state_shares": {"O": 0.45, "Si": 0.01, "Hf": 0.03, "Po": 0.49, "P": 0.02}, "threshold_shift_V": -2.03, "largest_force_left_eV_per_angstrom": 0.097, "dopants": {"P": {"effective_coordination_number": 3.96, "oxygen_bond_angstrom": 1.535, "share_of_its_oxygens_on_Si": 0.08, "share_of_its_oxygens_on_Hf": 0.83}, "Po": {"effective_coordination_number": 3.57, "oxygen_bond_angstrom": 2.051, "share_of_its_oxygens_on_Si": 0.25, "share_of_its_oxygens_on_Hf": 0.5}}, "Si_O_Si_bridges": 45, "oxygens_on_one_Si": 6, "O_O_bonds": 0}, "structure_from_the_learned_potentials": {"cell_angstrom": [10.5, 10.5, 30.0], "elements": "O O O O O O O O O Si O O Si Si O Si Si Si O O O O O O O Si O O O O O Si O O O O O O O O O O Si Si Si O Si O O O Si O O O Si Si O O Si Si Si O Si O Si Si O O Si O Si Si O Hf O O Hf Hf Hf O O Hf Hf O O O O Hf O O O O Hf Hf Hf Hf Hf O O O O Hf Hf O O O Hf O Hf O O O Hf Hf O O Hf O O Hf O Hf O O O Hf Hf O O O O O O Hf O O O O O O O O O O Po O O O P P O O P O O O P O O O O P O Po P O O O O O O", "tags": "011011101101010001010010001001110010000111001101111111010001000001001111211122121221111211221111112221122222122211212222221212211111221222121111111111111111111111111111111", "positions_angstrom": [[2.528, 2.356, 7.73], [2.873, 8.048, 10.882], [9.0, 0.249, 10.52], [9.384, 2.866, 5.457], [8.336, 5.538, 15.81], [0.253, 4.192, 11.68], [10.17, 2.013, 14.634], [5.701, 1.542, 8.115], [4.845, 2.112, 10.654], [1.633, 7.843, 9.898], [9.777, 0.232, 5.727], [0.831, 6.574, 10.554], [1.121, 2.605, 8.504], [10.044, 1.3, 13.196], [4.651, 5.591, 5.188], [5.046, 5.304, 8.342], [5.757, 1.38, 6.503], [9.762, 9.56, 9.734], [10.267, 6.33, 7.543], [9.886, 10.185, 13.353], [6.161, 8.542, 7.845], [0.676, 4.146, 8.348], [4.435, 8.322, 12.975], [8.3, 8.687, 6.176], [2.06, 7.514, 8.328], [2.782, 2.344, 6.112], [3.796, 10.482, 11.727], [6.246, 7.569, 5.402], [6.214, 5.723, 7.31], [9.148, 8.19, 10.263], [0.85, 9.289, 9.94], [10.163, 5.557, 11.047], [2.756, 3.814, 5.424], [6.211, 10.37, 6.028], [7.372, 2.267, 10.057], [10.495, 1.789, 7.663], [9.468, 9.701, 8.182], [2.093, 6.323, 6.018], [4.251, 1.66, 5.89], [5.184, 8.979, 10.304], [1.413, 2.392, 10.07], [6.917, 7.163, 10.363], [6.706, 8.83, 6.348], [8.045, 3.649, 6.044], [4.08, 8.892, 11.52], [6.538, 0.569, 11.844], [3.29, 5.213, 6.006], [7.916, 8.504, 12.584], [0.881, 1.707, 12.398], [4.771, 6.636, 9.198], [4.974, 1.055, 11.87], [5.585, 4.048, 9.194], [8.726, 1.905, 12.422], [9.004, 6.25, 11.969], [1.117, 7.121, 7.057], [7.899, 1.232, 11.194], [1.428, 1.684, 5.463], [7.371, 4.934, 5.216], [9.78, 4.975, 8.309], [1.402, 3.012, 11.583], [6.162, 5.963, 5.705], [6.855, 2.518, 6.067], [9.676, 9.382, 6.611], [8.59, 4.231, 7.484], [10.389, 1.69, 6.031], [5.83, 7.869, 9.335], [3.717, 4.89, 7.536], [0.492, 8.458, 6.366], [8.173, 7.504, 11.321], [9.228, 5.177, 9.778], [5.872, 2.48, 9.438], [8.897, 8.988, 13.792], [3.517, 9.133, 24.812], [1.691, 0.494, 16.576], [3.367, 6.02, 14.039], [3.575, 2.738, 20.792], [1.768, 2.732, 24.382], [1.769, 7.981, 24.38], [9.691, 3.928, 14.895], [7.02, 6.692, 24.749], [8.883, 7.617, 17.565], [3.517, 5.317, 23.282], [5.268, 7.98, 24.381], [0.322, 5.498, 14.126], [9.033, 0.882, 18.631], [3.056, 9.643, 15.883], [1.903, 4.292, 19.593], [0.022, 0.067, 23.281], [3.856, 6.971, 16.673], [3.438, 5.264, 21.131], [0.016, 3.882, 24.806], [5.267, 9.447, 22.993], [2.541, 9.974, 19.67], [5.325, 1.615, 20.672], [6.353, 4.811, 19.166], [3.661, 7.968, 14.831], [4.8, 10.259, 17.132], [0.693, 0.446, 19.913], [0.019, 6.693, 24.748], [3.52, 1.442, 24.754], [1.769, 4.196, 22.99], [8.812, 4.111, 20.755], [9.718, 5.685, 17.529], [8.771, 9.451, 22.989], [1.77, 1.47, 22.8], [8.772, 6.722, 22.794], [8.768, 2.73, 24.375], [0.019, 9.134, 24.806], [7.51, 10.336, 19.341], [7.016, 3.881, 24.802], [5.265, 1.468, 22.794], [7.02, 1.441, 24.745], [10.273, 8.48, 18.87], [1.614, 6.261, 20.526], [5.268, 6.719, 22.797], [6.445, 4.416, 17.043], [5.267, 2.731, 24.376], [8.768, 4.199, 22.987], [8.774, 1.471, 22.792], [0.018, 5.316, 23.28], [1.771, 6.718, 22.797], [7.019, 0.065, 23.28], [10.41, 5.256, 21.179], [3.518, 3.884, 24.808], [0.509, 6.754, 16.245], [7.017, 5.316, 23.28], [3.518, 0.066, 23.286], [0.267, 6.518, 18.981], [1.435, 8.366, 20.213], [5.371, 8.906, 15.622], [3.043, 0.631, 18.011], [3.718, 0.087, 21.032], [1.771, 9.445, 22.988], [8.77, 7.983, 24.377], [8.453, 4.809, 18.862], [3.518, 6.691, 24.752], [0.019, 1.442, 24.752], [5.266, 4.198, 22.986], [4.419, 4.204, 19.048], [7.019, 9.132, 24.805], [10.026, 2.661, 19.994], [6.747, 9.429, 17.641], [10.363, 4.046, 16.628], [5.573, 0.7, 18.85], [7.169, 7.975, 16.284], [2.774, 3.608, 12.184], [7.142, 5.259, 21.022], [6.078, 5.405, 14.707], [10.386, 1.498, 19.085], [3.308, 4.063, 20.101], [4.7, 1.726, 13.355], [8.054, 9.418, 15.104], [4.063, 1.961, 14.775], [1.646, 7.791, 14.291], [6.737, 2.966, 20.092], [7.654, 3.421, 14.97], [0.5, 6.907, 14.743], [4.966, 1.328, 15.819], [4.007, 8.759, 18.484], [0.749, 9.562, 17.524], [6.837, 0.282, 21.13], [7.01, 4.646, 15.655], [5.517, 6.716, 18.546], [4.397, 4.658, 13.196], [4.092, 7.195, 18.166], [9.716, 7.674, 14.272], [2.61, 1.574, 14.94], [4.155, 3.506, 14.903], [8.741, 8.97, 19.946], [3.007, 6.603, 19.0], [0.66, 1.826, 17.818]]}, "structure_after_r2SCAN": {"cell_angstrom": [10.5, 10.5, 30.0], "elements": "O O O O O O O O O Si O O Si Si O Si Si Si O O O O O O O Si O O O O O Si O O O O O O O O O O Si Si Si O Si O O O Si O O O Si Si O O Si Si Si O Si O Si Si O O Si O Si Si O Hf O O Hf Hf Hf O O Hf Hf O O O O Hf O O O O Hf Hf Hf Hf Hf O O O O Hf Hf O O O Hf O Hf O O O Hf Hf O O Hf O O Hf O Hf O O O Hf Hf O O O O O O Hf O O O O O O O O O O Po O O O P P O O P O O O P O O O O P O Po P O O O O O O", "tags": "011011101101010001010010001001110010000111001101111111010001000001001111211122121221111211221111112221122222122211212222221212211111221222121111111111111111111111111111111", "positions_angstrom": [[2.528, 2.356, 7.73], [2.884, 8.089, 10.824], [9.016, 0.322, 10.495], [9.384, 2.866, 5.457], [8.214, 5.781, 15.561], [0.201, 4.22, 11.663], [10.168, 2.097, 14.631], [5.701, 1.542, 8.115], [4.8, 1.968, 10.58], [1.622, 7.869, 9.89], [9.777, 0.232, 5.727], [0.817, 6.609, 10.558], [1.121, 2.605, 8.504], [10.042, 1.401, 13.172], [4.651, 5.591, 5.188], [5.046, 5.304, 8.342], [5.757, 1.38, 6.503], [9.761, 9.603, 9.737], [10.267, 6.33, 7.543], [9.818, 10.295, 13.289], [6.161, 8.542, 7.845], [0.676, 4.146, 8.348], [4.439, 7.992, 12.867], [8.3, 8.687, 6.176], [2.06, 7.514, 8.328], [2.782, 2.344, 6.112], [3.932, 10.36, 11.937], [6.246, 7.569, 5.402], [6.214, 5.723, 7.31], [9.128, 8.238, 10.242], [0.844, 9.317, 9.934], [10.136, 5.602, 11.047], [2.756, 3.814, 5.424], [6.211, 10.37, 6.028], [7.347, 2.323, 10.052], [10.495, 1.789, 7.663], [9.468, 9.701, 8.182], [2.093, 6.323, 6.018], [4.251, 1.66, 5.89], [5.215, 8.978, 10.294], [1.392, 2.4, 10.066], [6.929, 7.139, 10.302], [6.706, 8.83, 6.348], [8.045, 3.649, 6.044], [4.138, 8.804, 11.52], [6.596, 0.63, 11.867], [3.29, 5.213, 6.006], [7.834, 8.599, 12.478], [0.898, 1.784, 12.401], [4.758, 6.642, 9.183], [5.011, 1.045, 11.888], [5.535, 4.036, 9.203], [8.757, 2.04, 12.373], [8.962, 6.3, 11.94], [1.117, 7.121, 7.057], [7.921, 1.312, 11.182], [1.428, 1.684, 5.463], [7.371, 4.934, 5.216], [9.78, 4.975, 8.309], [1.398, 3.084, 11.558], [6.162, 5.963, 5.705], [6.855, 2.518, 6.067], [9.676, 9.382, 6.611], [8.59, 4.231, 7.484], [10.389, 1.69, 6.031], [5.831, 7.86, 9.317], [3.717, 4.89, 7.536], [0.492, 8.458, 6.366], [8.143, 7.548, 11.284], [9.221, 5.206, 9.766], [5.838, 2.469, 9.439], [8.769, 9.134, 13.708], [3.232, 9.47, 24.547], [1.36, 0.794, 16.238], [3.089, 6.104, 14.25], [3.272, 3.044, 20.434], [1.484, 3.069, 24.117], [1.484, 8.318, 24.115], [9.576, 4.082, 14.75], [6.735, 7.029, 24.484], [8.657, 7.881, 17.265], [3.233, 5.654, 23.017], [4.984, 8.317, 24.116], [0.186, 5.662, 13.981], [8.702, 1.252, 18.299], [2.767, 9.873, 15.634], [1.628, 4.645, 19.267], [-0.263, 0.404, 23.016], [3.732, 7.259, 16.535], [3.142, 5.554, 20.863], [-0.269, 4.22, 24.541], [4.982, 9.784, 22.728], [2.312, 10.294, 19.435], [5.021, 1.921, 20.436], [6.129, 5.072, 18.929], [3.436, 8.158, 14.738], [4.513, 10.509, 16.911], [0.328, 0.608, 19.511], [-0.266, 7.03, 24.483], [3.235, 1.78, 24.49], [1.484, 4.533, 22.725], [8.581, 4.364, 20.542], [9.518, 5.975, 17.347], [8.486, 9.788, 22.724], [1.486, 1.807, 22.535], [8.487, 7.059, 22.529], [8.484, 3.067, 24.11], [-0.266, 9.472, 24.541], [7.208, 10.683, 19.074], [6.731, 4.218, 24.536], [4.98, 1.805, 22.529], [6.735, 1.778, 24.48], [10.03, 8.878, 18.574], [1.332, 6.591, 20.296], [4.984, 7.056, 22.532], [6.244, 4.769, 16.755], [4.982, 3.068, 24.11], [8.483, 4.537, 22.722], [8.489, 1.808, 22.528], [-0.267, 5.653, 23.015], [1.486, 7.055, 22.532], [6.734, 0.402, 23.014], [10.142, 5.538, 20.903], [3.234, 4.221, 24.543], [0.465, 6.948, 16.083], [6.733, 5.654, 23.015], [3.234, 0.403, 23.021], [-0.014, 6.901, 18.768], [1.195, 8.702, 19.919], [5.135, 9.175, 15.361], [2.71, 0.851, 17.722], [3.452, 0.422, 20.796], [1.486, 9.782, 22.723], [8.485, 8.32, 24.112], [8.242, 5.08, 18.622], [3.233, 7.028, 24.487], [-0.266, 1.779, 24.487], [4.981, 4.535, 22.721], [4.161, 4.566, 18.764], [6.734, 9.47, 24.54], [9.804, 2.906, 19.74], [6.465, 9.674, 17.413], [10.172, 4.296, 16.467], [5.242, 0.961, 18.604], [6.919, 8.231, 16.095], [2.751, 3.777, 12.067], [6.898, 5.507, 20.752], [6.031, 5.68, 14.375], [10.084, 1.777, 18.767], [3.026, 4.398, 19.79], [4.68, 1.902, 13.227], [7.851, 9.623, 14.933], [4.018, 2.224, 14.613], [1.45, 7.975, 13.997], [6.447, 3.224, 19.776], [7.524, 3.64, 14.787], [0.375, 7.079, 14.586], [4.874, 1.591, 15.689], [3.777, 9.052, 18.324], [0.298, 9.871, 17.016], [6.564, 0.61, 20.859], [6.893, 4.915, 15.398], [5.306, 7.032, 18.443], [4.2, 5.057, 13.128], [3.893, 7.491, 18.042], [9.541, 7.818, 14.217], [2.556, 1.891, 14.748], [4.213, 3.752, 14.7], [8.449, 9.3, 19.589], [2.746, 6.916, 18.784], [0.406, 2.108, 17.538]]}, "run_times": ["melt and quench of 2 cells with the learned potential PET-MAD, 64 runs (171 atoms): 2,550 to 6,141 s each on 4 vCPUs (AMD EPYC, Intel Xeon).", "r²SCAN relaxation, 126 runs (171 atoms): 370 to 3,231 s each on 16 vCPUs (AMD EPYC, Intel Xeon).", "HSE06 single point, 4 runs (171 atoms): 713 to 1,000 s each on 16 vCPUs (AMD EPYC)."]}